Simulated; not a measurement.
{"series": "A free film of polar orthorhombic (Pca2₁) Hf0.5Zr0.5O2 with (101) faces, 8 layers of cations thick, at +3% biaxial strain", "what_changes": "what cancels the polarisation's bound charge", "about": "These values are gathered from the members' own records, and the series may have further members that aren't given here. A pair of members is compared in the methods that have both. The methods disagree on it if two put it in opposite orders, each by more than any stated margin, and it's otherwise too close to tell if one is within that margin. Signs are counted likewise. A percentage is null where the mean size is within the margin. Agreement between methods doesn't show that they're right.", "quantities": [{"quantity": "the film's gap, in eV", "methods_and_checks": [{"for": ["nothing"], "about": "Single points, in VASP unless another code is named, on r²SCAN+rVV10 structures that the learned potential PET-MAD searched, at 0 K with static nuclei. One-shot HSE06 is HSE06's energy and levels on r²SCAN+rVV10's orbitals, without self-consistency. The crystals' ionisation energies in HSE06, one-shot or self-consistent, against 9 from photoemission on oxides and GaN: 7% off on average (our mark is 10%), and 3 are too large in size; the changes between them are 71% off (mark 50%), and 24 of 27 go the right way. This missed our marks. A search with twice the effort, from another seed, found a lower form, by over 0.02 J/m², in 0 of 40 bare films that keep their phase. The largest gain was 0.00 J/m², or 0% of their mean surface energy. The records give the forms so found, but a film with no such start may have missed as much. One-shot gaps are wider than self-consistent ones by 10% in TiO2, 32% in CeO2, and within 5% of them in our other compounds that had both."}, {"for": ["1 × (OH⁻ added on the polarisation's positive face and H⁺ added on its negative one)"], "about": "Single points, in VASP unless another code is named, on r²SCAN+rVV10 structures that the learned potential PET-MAD searched, at 0 K with static nuclei. One-shot HSE06 is HSE06's energy and levels on r²SCAN+rVV10's orbitals, without self-consistency. The crystals' ionisation energies in HSE06, one-shot or self-consistent, against 9 from photoemission on oxides and GaN: 7% off on average (our mark is 10%), and 3 are too large in size; the changes between them are 71% off (mark 50%), and 24 of 27 go the right way. This missed our marks. A search with twice the effort, from another seed, found a lower form, by over 0.02 J/m², in 3 of 34 films with an ending or moved ions that keep their phase. The largest gain was 0.09 J/m², or 8% of their mean surface energy. The records give the forms so found, but a film with no such start may have missed as much. With hydrogen on the faces, the levels depend on which of several nearly tied arrangements is lowest. In 33 of our first 94 watered films with several forms, those within 0.1 eV of each other differed by over 0.5 eV in the vacuum's step, and by up to 1.9 eV, or 30% of an ionisation energy. One-shot gaps are wider than self-consistent ones by 10% in TiO2, 32% in CeO2, and within 5% of them in our other compounds that had both."}], "members": [{"member": "nothing", "note": "A film that we count as having left this phase is 0.12 J/m² lower in r²SCAN+rVV10. Its faces have over 11 μC/cm² of uncancelled charge. Any faces with which it leaves its phase are passed over, so its faces needn't be those that it has at other thicknesses. It may be partway to the tetragonal (P4₂/nmc) phase, whose crystal, turned and evenly strained, fits its middle better than its own does: the atoms are a root-mean-square 0.30 Å off, against 0.33.", "r²SCAN+rVV10": 3.44, "one-shot HSE06": 4.62, "HSE06": 4.43}, {"member": "1 × (OH⁻ added on the polarisation's positive face and H⁺ added on its negative one)", "note": "Its faces have over 11 μC/cm² of uncancelled charge. The bare film that its change counts from is only metastable, 0.12 J/m² over one that has left the phase, in r²SCAN+rVV10.", "r²SCAN+rVV10": 3.64, "one-shot HSE06": 4.76, "HSE06": 4.49}], "agreement": {"margin": 0.05, "all methods": {"on_each_member's_sign": {"agree": 2, "disagree": 0}, "on_each_pair's_order": {"agree": 1, "disagree": 0}}, "one-shot HSE06 against r²SCAN+rVV10": {"on_each_member's_sign": {"agree": 2, "disagree": 0}, "on_each_pair's_order": {"agree": 1, "disagree": 0}, "mean_difference": 1.15, "mean_absolute_difference_as_percent_of_the_mean_size": 32.5, "mean_absolute_difference_in_changes_between_members_as_percent_of_their_mean_size": 30.0}, "HSE06 against r²SCAN+rVV10": {"on_each_member's_sign": {"agree": 2, "disagree": 0}, "on_each_pair's_order": {"agree": 1, "disagree": 0}, "mean_difference": 0.92, "mean_absolute_difference_as_percent_of_the_mean_size": 26.0, "mean_absolute_difference_in_changes_between_members_as_percent_of_their_mean_size": 70.0}}}, {"quantity": "the vacuum's level beside the polarisation's negative face, over that beside its positive one, in eV", "methods_and_checks": [{"for": ["nothing"], "about": "Single points, in VASP unless another code is named, on r²SCAN+rVV10 structures that the learned potential PET-MAD searched, at 0 K with static nuclei. One-shot HSE06 is HSE06's energy and levels on r²SCAN+rVV10's orbitals, without self-consistency. It hasn't been checked against measurements. A search with twice the effort, from another seed, found a lower form, by over 0.02 J/m², in 0 of 40 bare films that keep their phase. The largest gain was 0.00 J/m², or 0% of their mean surface energy. The records give the forms so found, but a film with no such start may have missed as much."}, {"for": ["1 × (OH⁻ added on the polarisation's positive face and H⁺ added on its negative one)"], "about": "Single points, in VASP unless another code is named, on r²SCAN+rVV10 structures that the learned potential PET-MAD searched, at 0 K with static nuclei. One-shot HSE06 is HSE06's energy and levels on r²SCAN+rVV10's orbitals, without self-consistency. It hasn't been checked against measurements. A search with twice the effort, from another seed, found a lower form, by over 0.02 J/m², in 3 of 34 films with an ending or moved ions that keep their phase. The largest gain was 0.09 J/m², or 8% of their mean surface energy. The records give the forms so found, but a film with no such start may have missed as much. With hydrogen on the faces, the levels depend on which of several nearly tied arrangements is lowest. In 33 of our first 94 watered films with several forms, those within 0.1 eV of each other differed by over 0.5 eV in the vacuum's step, and by up to 1.9 eV, or 30% of an ionisation energy."}], "members": [{"member": "nothing", "note": "A film that we count as having left this phase is 0.12 J/m² lower in r²SCAN+rVV10. Its faces have over 11 μC/cm² of uncancelled charge. Any faces with which it leaves its phase are passed over, so its faces needn't be those that it has at other thicknesses. It may be partway to the tetragonal (P4₂/nmc) phase, whose crystal, turned and evenly strained, fits its middle better than its own does: the atoms are a root-mean-square 0.30 Å off, against 0.33.", "r²SCAN+rVV10": 1.07, "r²SCAN": 1.08, "PBEsol": 0.97, "LDA": 0.97}, {"member": "1 × (OH⁻ added on the polarisation's positive face and H⁺ added on its negative one)", "note": "Its faces have over 11 μC/cm² of uncancelled charge. The bare film that its change counts from is only metastable, 0.12 J/m² over one that has left the phase, in r²SCAN+rVV10.", "r²SCAN+rVV10": -1.65, "r²SCAN": -1.66, "PBEsol": -1.46, "LDA": -1.42}], "agreement": {"margin": 0.05, "all methods": {"on_each_member's_sign": {"agree": 2, "disagree": 0}, "on_each_pair's_order": {"agree": 1, "disagree": 0}}, "r²SCAN against r²SCAN+rVV10": {"on_each_member's_sign": {"agree": 2, "disagree": 0}, "on_each_pair's_order": {"agree": 1, "disagree": 0}, "mean_difference": 0.0, "mean_absolute_difference_as_percent_of_the_mean_size": 0.7, "mean_absolute_difference_in_changes_between_members_as_percent_of_their_mean_size": 0.7}, "PBEsol against r²SCAN+rVV10": {"on_each_member's_sign": {"agree": 2, "disagree": 0}, "on_each_pair's_order": {"agree": 1, "disagree": 0}, "mean_difference": 0.045, "mean_absolute_difference_as_percent_of_the_mean_size": 10.7, "mean_absolute_difference_in_changes_between_members_as_percent_of_their_mean_size": 10.7}, "LDA against r²SCAN+rVV10": {"on_each_member's_sign": {"agree": 2, "disagree": 0}, "on_each_pair's_order": {"agree": 1, "disagree": 0}, "mean_difference": 0.065, "mean_absolute_difference_as_percent_of_the_mean_size": 12.1, "mean_absolute_difference_in_changes_between_members_as_percent_of_their_mean_size": 12.1}}}, {"quantity": "the polar shift in the film's middle, as a percentage of the crystal's", "methods_and_checks": [{"for": ["nothing"], "about": "Single points, in VASP unless another code is named, on r²SCAN+rVV10 structures that the learned potential PET-MAD searched, at 0 K with static nuclei. One-shot HSE06 is HSE06's energy and levels on r²SCAN+rVV10's orbitals, without self-consistency. It hasn't been checked against measurements. A search with twice the effort, from another seed, found a lower form, by over 0.02 J/m², in 0 of 40 bare films that keep their phase. The largest gain was 0.00 J/m², or 0% of their mean surface energy. The records give the forms so found, but a film with no such start may have missed as much."}, {"for": ["1 × (OH⁻ added on the polarisation's positive face and H⁺ added on its negative one)"], "about": "Single points, in VASP unless another code is named, on r²SCAN+rVV10 structures that the learned potential PET-MAD searched, at 0 K with static nuclei. One-shot HSE06 is HSE06's energy and levels on r²SCAN+rVV10's orbitals, without self-consistency. It hasn't been checked against measurements. A search with twice the effort, from another seed, found a lower form, by over 0.02 J/m², in 3 of 34 films with an ending or moved ions that keep their phase. The largest gain was 0.09 J/m², or 8% of their mean surface energy. The records give the forms so found, but a film with no such start may have missed as much. With hydrogen on the faces, the levels depend on which of several nearly tied arrangements is lowest. In 33 of our first 94 watered films with several forms, those within 0.1 eV of each other differed by over 0.5 eV in the vacuum's step, and by up to 1.9 eV, or 30% of an ionisation energy."}], "members": [{"member": "nothing", "note": "A film that we count as having left this phase is 0.12 J/m² lower in r²SCAN+rVV10. Its faces have over 11 μC/cm² of uncancelled charge. Any faces with which it leaves its phase are passed over, so its faces needn't be those that it has at other thicknesses. It may be partway to the tetragonal (P4₂/nmc) phase, whose crystal, turned and evenly strained, fits its middle better than its own does: the atoms are a root-mean-square 0.30 Å off, against 0.33.", "r²SCAN+rVV10": 39.0}, {"member": "1 × (OH⁻ added on the polarisation's positive face and H⁺ added on its negative one)", "note": "Its faces have over 11 μC/cm² of uncancelled charge. The bare film that its change counts from is only metastable, 0.12 J/m² over one that has left the phase, in r²SCAN+rVV10.", "r²SCAN+rVV10": 114.0}]}]}